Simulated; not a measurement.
{"formula": "Sc6IrAg5", "space_group": "Cmmm", "property": "Mössbauer parameters", "of": {"nucleus": "193Ir"}, "method": {"name": "r²SCAN", "program": "dft", "known_error": "These runs use's own PAW data, which differ from the ground state's."}, "notes": ["Spin–orbit coupling is left out, which can move the gradients at and beside Ir. In our tests it moved some heavy elements' by next to nothing, and Bi's in Bi₂Se₃ by over half."], "values": {"sites": {"Ir": {"isomer_shift_mm_per_s": 2.05, "quadrupole_splitting_mm_per_s": -0.68, "Vzz_1e21_V_per_m2": -4.25, "asymmetry": 0.45, "Vzz_axis": "along a"}}}, "structure": {"cell": {"a": 4.77, "b": 14.351, "c": 6.771}, "sites": [["Sc", "4k", 0, 0, 0.2343], ["Sc", "8n", 0, 0.3413, 0.2428], ["Ir", "2b", 0.5, 0, 0], ["Ag", "2c", 0.5, 0, 0.5], ["Ag", "4i", 0, 0.1738, 0], ["Ag", "4j", 0, 0.1678, 0.5]], "relaxed_in": "r²SCAN", "starting_structure": "a calculated one from the Alexandria database"}, "ground_state": {"method": "r²SCAN", "program": "dft", "energy_above_hull_meV_per_atom": 8, "magnetic_order": "none"}, "notes_on_the_results": {"notes": ["The parameters are for atoms at rest. Velocities are for the γ ray of 73 keV. The splitting has the sign of eQVzz, for the ground level's tabulated quadrupole moment Q of +751 mb (Stone, IAEA, INDC(NDS)-0833, 2021).", "By Löwdin's projections in the DFT code, Ir's d orbitals hold 8.16 electrons, and dxy + dx²−y² − (dxz + dyz)/2 − dz² is −0.01, with z along the axis of Vzz. These counts move charge from anions to cations, so they compare only between sites with like neighbours, and to about 0.03 electron. A positive imbalance makes Vzz more positive, but uneven p orbitals, which aren't counted, often outweigh it.", "The isomer shift is against Ir metal, from the density at the nucleus by a straight line that is fitted to the measured shifts of 7 sites. So few sites make the known error itself unsure, and five of them are complex ions, which we calculated in salts of our own choice."]}, "run_times": {"this_property": ["r²SCAN single point with electric field gradients (12 atoms, 900 k-points): 2.3 min on 4 vCPUs (Intel Xeon).", "r²SCAN single point with electric field gradients on a coarser k-mesh as a check (12 atoms, 384 k-points): 33 s on 4 vCPUs (Intel Xeon).", "r²SCAN single point (12 atoms, 384 k-points): 14 s on 16 vCPUs (AMD EPYC).", "Together these used 15 vCPU-minutes."]}}